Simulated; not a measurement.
{"formula": "CsNbMoO6", "space_group": "P3", "property": "orbital make-up of the electronic states", "method": {"name": "r²SCAN, with Löwdin's projections of the states", "program": "our DFT code", "known_error": "In our tests on 61 crystals, our DFT code and VASP agreed within 0.05 eV on a centre and 1 point on a share nine times in ten, but another choice of orbitals often changes a share by 10 to 60% of itself, and typically moves a centre by 0.1 eV, or by 0.3 for an early metal's d and 0.7 for a metal's p."}, "notes": ["Our DFT code projects the states on free atoms' orbitals, made orthogonal by Löwdin's method, and our own script averages over energy, so counts and shares are approximate.", "A shell's centre is the mean energy of the middle 80% of its filled states, over all its element's atoms, and its marks are the means around their 10% and 90% points. Its count includes its share of the bonds, so a formally empty shell has one too.", "What a shell has below the lowest energy that is counted, as in the 2s bands of N, O and F, is left out, so its count can be short.", "Energies are from the valence-band top, and states are counted down to −12 eV, or −17 for Cs 5p. A shell may have gaps between its marks, so its centre is a mean and needn't be a level. Weight in a distant band can pull a mark far out, and the centre too.", "The shares of the highest filled and the lowest empty state are means over any states that are degenerate with them. Those within 0.3 eV can differ, since a flatter band nearby can outweigh that state.", "The rest of the states lies in shells that aren't named, such as most elements' outer s, or in no orbital, as between the atoms. Most metals' empty p shells aren't projected on, so their neighbours' counts and shares take in part of that weight.", "The empty d shell of Cs isn't projected on, so the other atoms' shares take in part of that weight.", "These states are calculated without spin–orbit coupling, which would split Cs 5p.", "The remaining notes are on the crystal's structure and ground state.", "In a wide-gap oxide of Ti, V, Nb, Ta, Mo or W, the gap in r²SCAN is typically 0 to 15% below the measured edge of absorption, by our tests."], "caution": "The crystal's structure or ground state is in some doubt; see the notes after the results.", "structure": {"cell": {"a": 5.306, "c": 6.622}, "sites": [["Cs", "1a", 0, 0, 0], ["Nb", "1b", "1/3", "2/3", 0.4523], ["Mo", "1c", "2/3", "1/3", 0.5344], ["O", "3d", 0.4083, 0.0041, 0.6645], ["O", "3d", 0.414, 0.3986, 0.3273]], "relaxed_in": "r²SCAN", "starting_structure": "a calculated one from the Alexandria database"}, "values": {"filled_shells": {"Cs 5p": {"electrons_per_atom": 6.0, "centre_eV": -5.41, "lower_mark_eV": -5.6, "upper_mark_eV": -4.1}, "Nb 4d": {"electrons_per_atom": 2.5, "centre_eV": -3.05, "lower_mark_eV": -4.7, "upper_mark_eV": -1.2}, "Mo 4d": {"electrons_per_atom": 3.3, "centre_eV": -3.94, "lower_mark_eV": -4.9, "upper_mark_eV": -2.1}, "O 2p": {"electrons_per_atom": 4.8, "centre_eV": -1.91, "lower_mark_eV": -4.3, "upper_mark_eV": -0.3}}, "shares_within_0.3_eV_of_the_valence_band_top_percent": {"O 2p": 95, "Nb 4d": 1, "Mo 4d": 1, "the rest": 4}, "shares_within_0.3_eV_of_the_conduction_band_bottom_percent": {"Mo 4d": 57, "O 2p": 28, "Nb 4d": 10, "the rest": 5}, "shares_of_the_highest_filled_state_percent": {"O 2p": 92, "Mo 4d": 2, "Nb 4d": 1, "the rest": 5}, "shares_of_the_lowest_empty_state_percent": {"Mo 4d": 57, "O 2p": 20, "Nb 4d": 20, "the rest": 3}}, "ground_state": {"method": "r²SCAN", "program": "our DFT code", "energy_above_hull_meV_per_atom": 74, "magnetic_order": "none"}, "notes_on_the_results": {"notes": ["The highest energy at which Cs 5p holds most of the states is −5.34 eV, and the next band begins 0.45 eV above that.", "The remaining notes are on the crystal's structure and ground state.", "The crystal lies 74 meV per atom above another structure of this formula, one from our own calculations in space group Cc."]}, "run_times": {"this_property": ["Our DFT code, r²SCAN single point with density of states (9 atoms, 144 k-points, 1,296-point k-mesh for the density of states): 22 s on 16 vCPUs (Intel Xeon)."]}}